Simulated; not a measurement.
{"formula": "C2H5Cu2N5O5S", "space_group": "P2_1/c", "property": "band gap and magnetic moments under pressure", "method": {"name": "r²SCAN+rVV10, from cells of slightly less and more volume with the shape and atoms relaxed, at 0 K", "program": "dft", "known_error": "In our tests of r²SCAN on nine mostly stiff crystals without moments, the gap's dE/d ln V was on average 1.0 eV from the measured one and its dE/dP 7 meV per GPa, though a soft crystal's error per GPa can be many times that, and those tests say nothing of a magnet's slopes."}, "notes": ["The remaining notes are on the crystal's structure and ground state.", "r²SCAN binds monovalent Cu in oxides too weakly against divalent Cu and the metal, by about 0.1 eV for each Cu atom in our test against measurement. So it makes Cu₂O unstable against CuO and Cu, though the real one is stable.", "Without a U, the gap in r²SCAN+rVV10 of a compound with moments on an open d shell can be several times too narrow.", "r²SCAN+rVV10 can choose the wrong magnetic order, or give one to a crystal that really has none."], "structure": {"cell": {"a": 8.03, "b": 12.109, "c": 9.255, "beta": 123.43}, "sites": [["Cu", "4e", 0.0679, 0.1069, 0.0952], ["Cu", "4e", 0.1767, 0.0361, 0.7889], ["C", "4e", 0.0621, 0.6682, 0.0554], ["C", "4e", 0.1517, 0.2391, 0.404], ["O", "4e", 0.0037, 0.5411, 0.6308], ["O", "4e", 0.3274, 0.055, 0.6838], ["O", "4e", 0.359, 0.5885, 0.5398], ["O", "4e", 0.3844, 0.6153, 0.8121], ["O", "4e", 0.3964, 0.0703, 0.2162], ["N", "4e", 0.0585, 0.6049, 0.1709], ["N", "4e", 0.0699, 0.2474, 0.9967], ["N", "4e", 0.0793, 0.1526, 0.3018], ["N", "4e", 0.1708, 0.6507, 0.9857], ["N", "4e", 0.2895, 0.1872, 0.9123], ["H", "4e", 0.1324, 0.5751, 0.7201], ["H", "4e", 0.216, 0.721, 0.9574], ["H", "4e", 0.2822, 0.5947, 0.0499], ["H", "4e", 0.3702, 0.2216, 0.8695], ["H", "4e", 0.3838, 0.1588, 0.0369], ["S", "4e", 0.4479, 0.5482, 0.7189]], "relaxed_in": "r²SCAN+rVV10", "starting_structure": "a measured one from the Crystallography Open Database"}, "values": {"gap_slope_with_pressure_meV_per_GPa": 33.5, "gap_slope_with_log_volume_eV": -1.12, "least_direct_gap_slope_with_log_volume_eV": -1.13, "log_moment_slope_with_log_volume": 0.05, "hydrostatic_bulk_modulus_GPa": 33.5}, "ground_state": {"method": "r²SCAN+rVV10", "program": "dft", "energy_above_hull_meV_per_atom": 139, "band_gap_eV": 1.36, "magnetic_order": "antiferromagnetic"}, "notes_on_the_results": {"notes": ["With 2% less and more volume (steps of 0.02 in ln V), and the shape and atoms relaxed, in the same magnetic order, the pressure changes by +0.74 and −0.60 GPa, which is a bulk modulus of 33.5 GPa. Each 1% of volume changes a by 0.13%, b by 0.22% and c by 0.31%, and the angles too.", "The r²SCAN+rVV10 gap changes by +21 meV when squeezed and by −24 meV when stretched, so dE/d ln V is −1.12 eV and dE/dP is 33.5 meV per GPa.", "The least direct gap changes by +21 meV when squeezed and by −24 meV when stretched, so its dE/d ln V is −1.13 eV and its dE/dP is 33.6 meV per GPa.", "The integral of the spin density's size, which is 0.10 μB per atom, changes by −0.10% when squeezed and by +0.09% when stretched, so d ln m/d ln V is 0.05."]}, "run_times": {"this_property": ["r²SCAN+rVV10 relaxation in a fixed cell, 7 runs (80 atoms, 48 k-points, spin-polarised): from 3.7 min (5 steps) to 12 min (9 steps) on 16 vCPUs (Intel Xeon), summing to 47 min.", "r²SCAN+rVV10 single point with band energies, 3 runs (80 atoms, 48 k-points, bands at 18 k-points, spin-polarised): 1.9 to 2.5 min each on 16 vCPUs (Intel Xeon), summing to 6.9 min.", "Together these used 14 vCPU-hours."]}}